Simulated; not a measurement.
{"formula": "HfIrAuZn", "space_group": "I-4m2", "property": "Mössbauer parameters", "of": {"nucleus": "197Au"}, "method": {"name": "r²SCAN", "program": "dft", "known_error": "Those of linear gold(I) were 11 to 38% too small, and those of square-planar gold(III) up to 1.9 mm/s off, most of all where the measured one is near zero."}, "notes": ["Spin–orbit coupling is left out, which can move the gradients at and beside Hf, Ir and Au. In our tests it moved some heavy elements' by next to nothing, and Bi's in Bi₂Se₃ by over half.", "The line was fitted to shifts from −1.47 to +2.45 mm/s, so one outside that range may be further off."], "structure": {"cell": {"a": 4.069, "c": 7.802}, "sites": [["Hf", "2a", 0, 0, 0], ["Ir", "2c", 0, 0.5, 0.25], ["Au", "2d", 0, 0.5, 0.75], ["Zn", "2b", 0, 0, 0.5]], "relaxed_in": "r²SCAN", "starting_structure": "a calculated one from the Alexandria database"}, "values": {"sites": {"Au": {"isomer_shift_mm_per_s": null, "quadrupole_splitting_mm_per_s": 0.57, "Vzz_1e21_V_per_m2": 5.37, "asymmetry": 0, "Vzz_axis": "along c"}}}, "ground_state": {"method": "r²SCAN", "program": "dft", "energy_above_hull_meV_per_atom": 100, "magnetic_order": "none"}, "notes_on_the_results": {"notes": ["The parameters are for atoms at rest. Velocities are for the γ ray of 77.3 keV. The splitting has the sign of eQVzz, for the ground level's tabulated quadrupole moment Q of +547 mb (Stone, IAEA, INDC(NDS)-0833, 2021).", "At Au the isomer shift comes out as +3.52 mm/s.", "By Löwdin's projections in the DFT code, Au's d orbitals hold 9.52 electrons, and dxy + dx²−y² − (dxz + dyz)/2 − dz² is −0.04, with z along the axis of Vzz. These counts move charge from anions to cations, so they compare only between sites with like neighbours, and to about 0.03 electron. A positive imbalance makes Vzz more positive, but uneven p orbitals, which aren't counted, often outweigh it.", "The isomer shift is against a source in Pt, from the density at the nucleus by a straight line that is fitted to the measured shifts of 12 sites. It misses those by nearly a fifth of their range, so the shift isn't given as a value."]}, "run_times": {"this_property": ["r²SCAN single point with electric field gradients (4 atoms, 16,000 k-points): 3.2 min on 4 vCPUs (Intel Xeon).", "r²SCAN single point with electric field gradients on a coarser k-mesh as a check (4 atoms, 6,400 k-points): 42 s on 4 vCPUs (Intel Xeon).", "r²SCAN single point (4 atoms, 3,456 k-points): 41 s on 4 vCPUs (Intel Xeon).", "Together these used 18 vCPU-minutes."]}}